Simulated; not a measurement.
{"formula": "Rb2NbBr5Cl", "space_group": "I4mm", "property": "orbital make-up of the electronic states", "method": {"name": "r²SCAN+rVV10, with Löwdin's projections of the states", "program": "our DFT code", "known_error": "In our tests on 61 crystals, our DFT code and VASP agreed within 0.05 eV on a centre and 1 point on a share nine times in ten, but another choice of orbitals often changes a share by 10 to 60% of itself, and typically moves a centre by 0.1 eV, or by 0.3 for an early metal's d and 0.7 for a metal's p."}, "notes": ["Our DFT code projects the states on free atoms' orbitals, made orthogonal by Löwdin's method, and our own script averages over energy, so counts and shares are approximate.", "A shell's centre is the mean energy of the middle 80% of its filled states, over all its element's atoms, and its marks are the means around their 10% and 90% points. Its count includes its share of the bonds, so a formally empty shell has one too.", "Energies are from the valence-band top, and states are counted down to −17 eV. A shell may have gaps between its marks, so its centre is a mean and needn't be a level. Weight in a distant band can pull a mark far out, and the centre too.", "The shares of the highest filled and the lowest empty state are means over any states that are degenerate with them. Those within 0.3 eV can differ, since a flatter band nearby can outweigh that state.", "The rest of the states lies in shells that aren't named, such as most elements' outer s, or in no orbital, as between the atoms. Most metals' empty p shells aren't projected on, so their neighbours' counts and shares take in part of that weight.", "These states are calculated without spin–orbit coupling, which would split Br 4p and Rb 4p.", "The remaining notes are on the crystal's structure and ground state.", "Without a U, the gap in r²SCAN+rVV10 of a compound with moments on an open d shell can be several times too narrow.", "r²SCAN+rVV10 can choose the wrong magnetic order, or give one to a crystal that really has none."], "values": {"filled_shells": {"Rb 4p": {"electrons_per_atom": 6.0, "centre_eV": -10.84, "lower_mark_eV": -10.9, "upper_mark_eV": -10.8}, "Nb 4d": {"electrons_per_atom": 3.6, "centre_eV": null, "lower_mark_eV": null, "upper_mark_eV": 0.0}, "Br 4p": {"electrons_per_atom": 5.4, "centre_eV": -3.0, "lower_mark_eV": -4.4, "upper_mark_eV": -1.9}, "Cl 3p": {"electrons_per_atom": 5.4, "centre_eV": -4.0, "lower_mark_eV": -5.3, "upper_mark_eV": -2.4}}, "shares_within_0.3_eV_of_the_valence_band_top_percent": {"Nb 4d": 68, "Br 4p": 28, "the rest": 4}, "shares_within_0.3_eV_of_the_conduction_band_bottom_percent": {"Nb 4d": 73, "Br 4p": 16, "Cl 3p": 7, "the rest": 4}, "shares_of_the_highest_filled_state_percent": {"Nb 4d": 66, "Br 4p": 32, "the rest": 2}, "shares_of_the_lowest_empty_state_percent": {"Nb 4d": 76, "Br 4p": 11, "Cl 3p": 7, "the rest": 6}}, "structure": {"cell": {"a": 7.609, "c": 9.794}, "sites": [["Rb", "4b", 0, 0.5, 0], ["Nb", "2a", 0, 0, 0.2476], ["Br", "2a", 0, 0, 0.506], ["Br", "8c", 0.2421, 0.2421, 0.2504], ["Cl", "2a", 0, 0, 0.0059]], "relaxed_in": "r²SCAN+rVV10", "starting_structure": "a calculated one from the Alexandria database"}, "ground_state": {"method": "r²SCAN+rVV10", "program": "our DFT code", "energy_above_hull_meV_per_atom": 0, "magnetic_order": "antiferromagnetic"}, "notes_on_the_results": {"notes": ["Part of Nb 4d lies far down, among the s bands, which pull its lower mark down to −9.6 eV, and can pull its centre too, which comes out at −3.72 eV, so neither is given as a value.", "The highest energy at which Rb 4p holds most of the states is −10.76 eV, and the next band begins 5.15 eV above that."]}, "run_times": {"this_property": ["Our DFT code, r²SCAN+rVV10 single point with density of states (18 atoms, 48 k-points, 384-point k-mesh for the density of states, spin-polarised): 1.7 min on 16 vCPUs (Intel Xeon)."]}}